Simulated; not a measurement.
{"material": "amorphous Si₁₆Sb₁₂Te₄₉S₂₃", "nominal_atomic_percent": {"S": 23.0, "Sb": 12.0, "Si": 16.0, "Te": 49.0}, "how_its_cells_were_made": "A learned potential (a NEP) cooled 6 melts of about 100 atoms (starting temperature 1200 K) at 0.7 K/ps, under 0.3 GPa, and another, PET-MAD, annealed them. VASP, in r²SCAN+rVV10 without spin, then relaxed each glass's atoms and volume at 0 K. The melts were cooled under a load, which was chosen to bring six trial glasses near their measured densities. So fast a quench leaves more disorder than a real glass has, and the composition may really crystallise or unmix.", "cell": "Number 6 of 6. One cell's values scatter about the glass's.", "atoms_in_the_cell": {"S": 23, "Sb": 12, "Si": 16, "Te": 49}, "structure": {"method": "A learned potential's quench, last relaxed in r²SCAN+rVV10 by our DFT code.", "cubic_cell_side_angstrom": 14.969, "positions_angstrom": {"S": [[1.58, 14.85, 1.13], [8.65, 11.85, 7.26], [9.54, 7.18, 14.12], [0.01, 5.46, 12.86], [2.91, 13.75, 4.04], [0.84, 2.87, 14.56], [8.67, 13.08, 14.0], [12.94, 2.4, 12.47], [2.82, 14.21, 10.49], [14.36, 13.63, 3.88], [10.74, 12.02, 10.01], [0.3, 14.78, 12.73], [9.88, 0.99, 14.85], [3.32, 4.41, 8.15], [14.09, 12.86, 0.49], [3.62, 5.4, 11.34], [2.25, 12.35, 13.55], [8.06, 8.83, 10.85], [9.68, 3.9, 12.52], [11.92, 4.86, 14.66], [11.88, 13.87, 12.79], [6.54, 6.12, 12.84], [4.81, 8.59, 10.88]], "Sb": [[3.13, 11.56, 5.23], [9.04, 7.54, 4.48], [6.19, 9.35, 2.18], [2.17, 7.11, 3.4], [11.98, 3.8, 4.86], [7.88, 2.25, 4.35], [4.41, 7.52, 7.4], [7.49, 14.0, 8.13], [1.64, 5.15, 9.85], [12.74, 8.11, 14.01], [10.19, 10.59, 0.66], [3.78, 12.3, 9.22]], "Si": [[11.36, 13.96, 10.72], [9.16, 14.17, 0.83], [14.9, 3.31, 12.66], [11.81, 4.18, 12.62], [6.54, 7.33, 11.08], [0.92, 5.02, 14.82], [7.42, 7.33, 14.37], [6.34, 9.88, 10.07], [9.93, 14.63, 13.19], [14.59, 14.42, 1.9], [9.82, 5.06, 14.33], [1.43, 13.25, 11.76], [1.1, 14.24, 5.06], [4.71, 4.43, 9.79], [0.85, 13.66, 14.5], [10.56, 12.45, 7.91]], "Te": [[11.41, 1.25, 3.69], [3.23, 4.37, 3.97], [7.2, 2.24, 8.3], [0.52, 8.83, 14.11], [7.07, 14.49, 2.18], [5.43, 0.33, 0.13], [8.52, 14.67, 5.49], [13.13, 9.41, 8.16], [6.17, 12.25, 10.86], [1.85, 8.77, 7.37], [4.88, 7.68, 4.64], [2.48, 10.56, 1.39], [6.87, 5.66, 9.22], [13.24, 14.79, 9.33], [0.65, 3.29, 3.83], [5.63, 2.77, 6.01], [6.01, 9.85, 7.56], [4.6, 3.57, 14.66], [1.11, 10.04, 3.76], [5.34, 2.04, 10.31], [12.26, 11.28, 6.44], [10.88, 12.96, 2.16], [11.03, 3.98, 9.13], [1.05, 1.55, 6.05], [12.36, 5.8, 10.74], [8.48, 10.2, 3.61], [4.8, 11.78, 2.27], [0.85, 6.63, 5.93], [6.86, 6.27, 1.66], [8.38, 4.0, 1.09], [6.79, 9.73, 14.37], [14.76, 11.64, 10.66], [11.93, 7.69, 4.34], [0.9, 9.2, 11.42], [9.2, 8.16, 7.25], [11.69, 10.54, 13.21], [9.36, 4.17, 5.85], [11.1, 14.9, 7.38], [11.75, 7.12, 7.26], [4.84, 13.87, 7.16], [12.4, 9.09, 1.72], [13.08, 3.16, 7.46], [9.36, 0.55, 10.94], [1.08, 12.61, 6.98], [3.25, 5.94, 0.06], [1.16, 2.51, 10.62], [4.44, 2.34, 2.16], [13.21, 1.58, 1.63], [14.65, 5.82, 1.87]]}}, "density": {"method": "The volume that VASP's r²SCAN+rVV10 gave after the learned potential's quench.", "known_error": "It was about 4% under the measured density in 32 chalcogenide glasses and films.", "g_per_cm3": 4.41}, "thermal_conductivity": {"method": "Calculated by the harmonic theory of Allen and Feldman, in r²SCAN+rVV10 without spin, by our plane-wave PAW DFT code. That relaxed the cell's atoms again at its volume, to 0.003 eV/Å, and found its force constants by perturbation theory, at 300 eV and Γ. They were interpolated to 4×4×4 wavevectors, with the long-ranged forces of the Born charges. A mode's diffusivity sums its couplings to the others by the heat flux, and we gave that sum's delta function a Gaussian's standard deviation of 0.43 meV, which is four spacings of the lower half of the modes. The modes have Bose–Einstein statistics, and the structure is frozen at every temperature. Anharmonicity, the long free paths of sound waves, any electrons' heat and a film's interfaces are left out.", "known_error": "It usually reads low, and it failed its check on changes. For about 35 chalcogenide glasses and films at room temperature, it gave a median of about 0.75 of the measured value, and 0.6 to 1.15 for eight in ten. Most bulk selenides read about 0.7, as did Ge₂Sb₂Te₅, the best-measured film, while one laboratory's films and two Te-rich glasses mostly read high. It followed the changes among bulk Ge–Ga–Se glasses, but among like tellurides it did worse than assuming none. Other temperatures are unchecked, and many such glasses soften or crystallise below 600 K.", "at_300_k_w_per_m_k": 0.115, "along_x_y_and_z_at_300_k_w_per_m_k": [0.114, 0.114, 0.118], "by_temperature_w_per_m_k": {"100 K": 0.106, "150 K": 0.111, "200 K": 0.113, "250 K": 0.115, "300 K": 0.115, "400 K": 0.116, "500 K": 0.117, "600 K": 0.117}}, "dielectric_response": {"method": "Perturbation theory in r²SCAN+rVV10 by our DFT code, on one shifted k-point, with the ions' part from the harmonic modes at Γ. One soft mode can dominate that part in a cell.", "known_error": "These weren't checked against measurements, and defect levels in a quenched cell's gap can inflate them. In 99 chalcogenide cells the electronic constant was a median 6% above that of a method in VASP, and the static one 9%. In this cell, the program warned that the k-points may be too few for this response.", "electronic_dielectric_constant": 9.0, "static_dielectric_constant": 16.3, "mean_born_charges_e": {"S": -1.76, "Sb": 2.6, "Si": 2.6, "Te": -0.66}}, "run_times": ["r²SCAN+rVV10 relaxation, perturbation theory with a field and Allen–Feldman sums in our DFT code (100 atoms): 974 s on 16 vCPUs (AMD EPYC)."]}